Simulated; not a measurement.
{"formula": "KFeCrS3", "space_group": "P2_1/m", "property": "relaxed structure and formation energy", "method": {"name": "r²SCAN", "program": "dft", "known_error": "On magnetic metals in our tests, it missed measured formation enthalpies by 0.08 eV per atom and volumes by 2% on average. Its competing phases and elements may have used any of our builds. Put on one zero, their energies agreed within 0.13 meV per atom in nine of ten, but about one magnetic run in fifty ended in another state."}, "notes": ["The hull is built from a list of measured and predicted phases of these elements, in the same method. Most of those were relaxed by a learned potential and then loosely by DFT, which in a few left the potential's cell as it was.", "In our tests the cohesive energies of 22 transition metals missed by 0.4 eV per atom on average, and a compound carries its elements' errors in proportion.", "A label such as S1 counts that element's sites, in the structure's order.", "Our list of phases has no other structure of this formula, so none was compared.", "r²SCAN can give a metal moments that are too large, or that the real one lacks, and can choose the wrong order."], "caution": "Some of these results are doubtful; see the notes after them.", "structure": {"cell": {"a": 8.231, "b": 3.627, "c": 9.086, "beta": 112.68}, "sites": [["K", "2e", 0.2263, 0.25, 0.2437], ["Fe", "2e", 0.0846, 0.25, 0.5999], ["Cr", "2e", 0.6698, 0.25, 0.1478], ["S", "2e", 0.1293, 0.25, 0.8596], ["S", "2e", 0.5288, 0.25, 0.8649], ["S", "2e", 0.7663, 0.25, 0.4473]], "relaxed_in": "r²SCAN", "before_relaxation": {"source": "a calculated one from the Alexandria database", "space_group": "P2_1/m", "cell": {"a": 8.183, "b": 3.582, "c": 9.12, "beta": 114.34}, "sites": [["K", "2e", 0.2343, 0.25, 0.2493], ["Fe", "2e", 0.0862, 0.25, 0.6025], ["Cr", "2e", 0.6809, 0.25, 0.1564], ["S", "2e", 0.126, 0.25, 0.8593], ["S", "2e", 0.5261, 0.25, 0.8689], ["S", "2e", 0.7658, 0.25, 0.4446]]}}, "values": {"formation_energy_eV_per_atom": -1.052, "energy_above_hull_meV_per_atom": 12, "cohesive_energy_eV_per_atom": 4.03, "band_gap_eV": 0.0, "states_at_fermi_level_per_eV_per_atom": 0.14, "unenhanced_sommerfeld_coefficient_mJ_per_K2_per_mol_of_atoms": 0.34, "density_g_per_cm3": 3.23, "volume_Å3_per_atom": 20.85, "magnetic_order": "ferrimagnetic", "kind_of_order_is_decided_in_this_method": false, "net_moment_μB_per_formula_unit": 1.0, "dimensions_of_bonding": 3, "is_polar": false, "nearest_neighbours_Å": {"Fe–S": 2.24, "Cr–S": 2.38, "K–S": 3.14}, "neighbours": {"K": "7 S at 3.14 to 3.32 Å", "Fe": "4 S (1 at 2.24, 2 at 2.32 and 1 at 2.45 Å), 2 Fe at 2.56 Å and 2 Cr at 3.01 Å [FeS₄ tetrahedron, angles 103 to 115°]", "Cr": "6 S at 2.38 to 2.52 Å and 2 Fe at 3.01 Å [CrS₆ octahedron, angles 84 to 97°]", "S1": "1 Fe at 2.24 Å, 2 Cr at 2.47 Å and 3 K (2 at 3.26 and 1 at 3.27 Å)", "S2": "3 Cr (1 at 2.38 and 2 at 2.41 Å) and 2 K at 3.14 Å", "S3": "3 Fe (2 at 2.32 and 1 at 2.45 Å), 1 Cr at 2.52 Å and 2 K at 3.32 Å"}, "shortest_distances_of_other_pairs_Å": {"Cr–Cr": 3.54, "K–K": 3.63, "K–Fe": 3.83}, "lowest_mixture_of_other_formulas": [{"formula": "KCr3S5", "space_group": "C2/m", "share_of_atoms": 0.5, "formation_energy_eV_per_atom": -1.182, "structure_is_from": "the Materials Project"}, {"formula": "K2Fe3S4", "space_group": "P2/c", "share_of_atoms": 0.5, "formation_energy_eV_per_atom": -0.947, "structure_is_by_analogy": true}], "energy_above_that_mixture_meV_per_atom": 12}, "notes_on_the_results": {"notes": ["DFT reaches this structure both by itself and after a learned potential has taken the relaxation's first steps. No distortion of lower symmetry was looked for, except any that an order of spins or orbitals brings, so the crystal may be unstable against one.", "The states at the Fermi level are averaged over about 0.1 eV. Its bands overlap so little that this average may be what gives it most of them, so they and the Sommerfeld coefficient are only rough.", "Through its 4 S, Fe shares edges with 2 Fe and 2 Cr, and corners with 2 Fe (Fe–S–Fe 103°) and 1 Cr. Through its 6 S, Cr shares edges with 2 Fe and 4 Cr, and a corner with 1 Fe. That count leaves out K.", "The formation energy is relative to bcc K, ferromagnetic bcc Fe, antiferromagnetic bcc Cr and orthorhombic S₈.", "The magnetic order is undecided, since the lowest states are too close to rank with confidence.", "It has no gap, as the valence and conduction bands overlap, by at least 0.04 eV.", "Its bands, in r²SCAN, touch or overlap only slightly, and that functional can close a real gap."]}, "run_times": {"relaxation_and_ground_state": ["The learned potential PET-OMat, first guess at the structure, which DFT may not use (12 atoms): 7 s on 4 vCPUs (Intel Xeon).", "r²SCAN single point, 12 runs (12 atoms): from 11 s (48 k-points, light settings) to 35 s (48 k-points, spin-polarised, light settings) on 4 vCPUs (Intel Xeon), summing to 4.5 min.", "r²SCAN single point, 24 runs (spin-polarised): from 5 s (24 atoms, 24 k-points, light settings) to 31 s (12 atoms, 192 k-points) on 16 vCPUs, summing to 4.4 min.", "r²SCAN relaxation, 6 runs (spin-polarised): from 7 s (12 atoms, 72 k-points, 2 steps) to 1.7 min (24 atoms, 48 k-points, 9 steps) on 16 vCPUs, summing to 4.2 min.", "r²SCAN single point (12 atoms, 48 k-points, spin-polarised, light settings): 55 s on 4 vCPUs (Intel Xeon).", "r²SCAN single point with band energies, 5 runs (12 atoms, 350 k-points, spin-polarised): from 12 s (bands at 23 k-points) to 56 s (bands at 11 k-points) on 16 vCPUs, summing to 2.7 min.", "Together these used 3.4 vCPU-hours."]}}